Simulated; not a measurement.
{"formula": "SrBi2", "space_group": "P2_1/m", "property": "orbital make-up of the electronic states", "method": {"name": "r²SCAN+rVV10, with Löwdin's projections of the states", "program": "our DFT code", "known_error": "In our tests on 61 crystals, our DFT code and VASP agreed within 0.05 eV on a centre and 1 point on a share nine times in ten, but another choice of orbitals often changes a share by 10 to 60% of itself, and typically moves a centre by 0.1 eV, or by 0.3 for an early metal's d and 0.7 for a metal's p."}, "notes": ["Our DFT code projects the states on free atoms' orbitals, made orthogonal by Löwdin's method, and our own script averages over energy, so counts and shares are approximate.", "A shell's centre is the mean energy of the middle 80% of its filled states, over all its element's atoms, and its marks are the means around their 10% and 90% points. Its count includes its share of the bonds, so a formally empty shell has one too.", "Energies are from the Fermi level, and states are counted down to −17 eV. A shell may have gaps between its marks, so its centre is a mean and needn't be a level. Weight in a distant band can pull a mark far out, and the centre too.", "Densities of states are of both spins, and are converged to about 5%, except beside narrow peaks and in dips. Those at the Fermi level are averaged over about 0.1 eV, so beside a steep edge they take in its tail.", "The rest of the states lies in shells that aren't named, such as most elements' outer s, or in no orbital, as between the atoms. Most metals' empty p shells aren't projected on, so their neighbours' counts and shares take in part of that weight.", "The empty d shell of Sr is projected on for the shares, and not for the counts.", "The d shell of Sr is wide enough to take in part of the neighbours' states, so its weight at the Fermi level can be too high.", "These states are calculated without spin–orbit coupling, which would split Bi 6p."], "caution": "The crystal's structure or ground state is in some doubt; see the notes after the results.", "structure": {"cell": {"a": 4.953, "b": 4.569, "c": 9.23, "beta": 103.8}, "sites": [["Sr", "2e", 0.0879, 0.25, 0.2037], ["Bi", "2e", 0.4493, 0.25, 0.88], ["Bi", "2e", 0.7014, 0.25, 0.4804]], "relaxed_in": "r²SCAN+rVV10", "starting_structure": "a calculated one, made by putting other elements into a structure from the Materials Project or the Crystallography Open Database and relaxing it with the learned potential PET-OMat"}, "values": {"filled_shells": {"Bi 6s": {"electrons_per_atom": 1.9, "centre_eV": -11.0, "lower_mark_eV": -12.4, "upper_mark_eV": -7.8}, "Bi 6p": {"electrons_per_atom": 3.7, "centre_eV": -2.55, "lower_mark_eV": -4.9, "upper_mark_eV": -1.0}}, "states_at_the_fermi_level_per_eV_per_atom": 0.23, "mean_states_per_eV_per_atom_in_ranges_from_the_fermi_level": {"−1.5 to 0 eV": 0.41, "−0.3 to 0 eV": 0.14, "0 to 0.3 eV": 0.34, "0 to 1.5 eV": 0.54}, "shares_at_the_fermi_level_percent": {"Bi 6p": 74, "Sr 4d": 14, "Bi 6s": 6, "the rest": 5}, "states_at_the_fermi_level_per_eV_per_atom_of_its_element": {"Sr 4d": 0.097, "Bi 6s": 0.022, "Bi 6p": 0.25}}, "ground_state": {"method": "r²SCAN+rVV10", "program": "our DFT code", "energy_above_hull_meV_per_atom": 0, "magnetic_order": "none"}, "notes_on_the_results": {"notes": ["Within 1.5 eV of the Fermi level the density of states, per eV and atom and averaged over about 0.1 eV, is highest (0.76) at the lower end of that range. Within 1.5 eV of the Fermi level it is lowest (0.13) at −0.15 eV.", "The remaining notes are on the crystal's structure and ground state.", "Only estimates put some other structures of this formula higher, so one may still be lower. They rest partly on a stored DFT result in our DFT code's r²SCAN, shifted by a fit to the scale of our DFT code's r²SCAN+rVV10, and partly on a structure that a learned potential relaxed, and DFT didn't.", "Spin–orbit coupling takes the ground state's density of states at the Fermi level from 0.23 to 0.32 per eV per atom."]}, "run_times": {"this_property": ["Our DFT code, r²SCAN+rVV10 single point with density of states, 2 runs (6 atoms, 256 k-points, 1,680-point k-mesh for the density of states): 28 to 31 s each on 16 vCPUs (AMD EPYC).", "Of these, the runs added for the analysis of the shells (methods run: r²SCAN+rVV10) used 7.5 vCPU-minutes.", "Of these, the runs added for the analysis of the Fermi level (methods run: r²SCAN+rVV10) used 8.3 vCPU-minutes.", "A calculation may also rest on runs that weren't added for it."]}}